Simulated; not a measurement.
{"formula": "C21H30AuF6Sb", "space_group": "R3", "property": "Mössbauer parameters", "of": {"nucleus": "121Sb"}, "method": {"name": "r²SCAN+rVV10", "program": "dft", "known_error": "In our tests its isomer shifts missed 16 measured ones by 0.5 mm/s on average, and its quadrupole couplings missed 83 measured ones of various elements, three of them Sb's, by 10% in the median."}, "notes": ["The parameters are for atoms at rest. Velocities are for the γ ray of 37.13 keV. The coupling is eQVzz, for the ground level's tabulated quadrupole moment Q of −543 mb (Stone, IAEA, INDC(NDS)-0833, 2021).", "The isomer shift is against InSb, from the density at the nucleus by a straight line that is fitted to the measured shifts of 16 sites. In our tests that line put InSb itself at +0.47 mm/s, and not at zero. How well it ranks similar crystals hasn't been tested.", "Spin–orbit coupling is left out, which can move the gradients at and beside Au and Sb. In our tests it moved some heavy elements' by next to nothing, and Bi's in Bi₂Se₃ by over half.", "The remaining notes are on the crystal's structure and ground state.", "In a crystal of molecules, the gap in r²SCAN+rVV10 was typically 35 to 45% narrower than by G₀W₀ in our tests."], "values": {"sites": {"Sb": {"isomer_shift_mm_per_s": 9.93, "quadrupole_coupling_mm_per_s": 0.1, "Vzz_1e21_V_per_m2": -0.23, "asymmetry": 0, "Vzz_axis": "along c"}}}, "structure": {"cell": {"a": 11.195, "c": 13.981}, "sites": [["Au", "3a", 0, 0, 0.0028], ["C", "9b", -0.0014, 0.2483, 0.5828], ["C", "9b", 0.0793, 0.4072, 0.5676], ["C", "9b", 0.0996, 0.8855, 0.602], ["C", "9b", 0.1088, 0.7509, 0.5955], ["C", "9b", 0.1349, 0.4618, 0.6664], ["C", "9b", 0.1922, 0.7589, 0.6827], ["C", "9b", 0.2075, 0.4234, 0.5152], ["Sb", "3a", 0, 0, 0.2925], ["H", "9b", 0.01, 0.6866, 0.9201], ["H", "9b", 0.0199, 0.4481, 0.5334], ["H", "9b", 0.0302, 0.8836, 0.5465], ["H", "9b", 0.0648, 0.2616, 0.0552], ["H", "9b", 0.0596, 0.8952, 0.6711], ["H", "9b", 0.1146, 0.3722, 0.3075], ["H", "9b", 0.1356, 0.4107, 0.1847], ["H", "9b", 0.1362, 0.0884, 0.8338], ["H", "9b", 0.1466, 0.7246, 0.7529], ["H", "9b", 0.1811, 0.3633, 0.4492], ["F", "9b", 0.0625, 0.9049, 0.2132], ["F", "9b", 0.1593, 0.066, 0.3701]], "relaxed_in": "r²SCAN+rVV10", "starting_structure": "a measured one from the Crystallography Open Database"}, "ground_state": {"method": "r²SCAN+rVV10", "program": "dft", "energy_above_hull_meV_per_atom": 124, "magnetic_order": "none"}, "notes_on_the_results": {"notes": ["By Löwdin's projections, Sb's valence shell holds 0.88 s and 1.47 p electrons, of which the p orbital along the axis of Vzz holds 0.49 electrons, and the two across it 0.49 each on average. These counts move charge from anions to cations, so they compare only between sites with like neighbours, and to about 0.03 electron. In our tests an imbalance of under 0.2 electron followed the gradient poorly. In a few test crystals an s electron was worth about −19 mm/s of shift, and a p electron +1."]}, "run_times": {"this_property": ["r²SCAN+rVV10 single point with electric field gradients (59 atoms, 81 k-points): 34 s on 16 vCPUs (Intel Xeon).", "r²SCAN+rVV10 single point (59 atoms, 81 k-points): 15 s on 16 vCPUs (AMD EPYC).", "Together these used 13 vCPU-minutes."]}}